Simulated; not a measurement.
{"formula": "CaB3O3(OH)5·4H2O", "space_group": "P2_1/c", "property": "the elastic constants, and the bulk, shear and Young's moduli", "method": {"name": "small strains, starting from the crystal as relaxed in MS2", "program": "VASP 6.6.1", "run_in": "MS2", "as_run": ["VASP strained the relaxed crystal, in MS2."], "in_general": "The cell is strained slightly along each independent direction, its atoms are relaxed, and the elastic constants are read from the stresses, in the ground state's own method and magnetic order. The moduli are Hill's means for a dense polycrystal at 0 K. They say how a perfect crystal gives at first, and nothing of when it yields or breaks. Our DFT code, VASP or ABINIT gives the forces and stresses, and our own scripts fit the constants to them. Outside our DFT code they also relax the atoms, and they correct VASP's stress for its cutoff.", "caveats": ["The moduli of chains, molecules or separate atoms can depend strongly on how dispersion forces are treated. In our tests on seven such crystals, rVV10 multiplied r²SCAN's bulk modulus by 1.0 to 2.1, most in a noble gas and least in those with hydrogen bonds."]}, "notes": ["VASP strained the relaxed crystal, in MS2.", "The moduli of chains, molecules or separate atoms can depend strongly on how dispersion forces are treated. In our tests on seven such crystals, rVV10 multiplied r²SCAN's bulk modulus by 1.0 to 2.1, most in a noble gas and least in those with hydrogen bonds."], "values": {"bulk_modulus_in_GPa": 28, "shear_modulus_in_GPa": 15, "Young's_modulus_in_GPa": 38}, "structure": {"cell": {"a": 8.314, "b": 12.173, "c": 10.637, "beta": 113.48}, "sites": [["Ca", "4e", 0.1641, 0.1268, 0.0344], ["H", "4e", 0.0238, 0.7057, 0.7766], ["H", "4e", 0.1715, 0.74, 0.0091], ["H", "4e", 0.2175, -0.0297, 0.4447], ["H", "4e", 0.1774, 0.1264, 0.583], ["H", "4e", 0.3039, 0.0926, 0.3223], ["H", "4e", 0.3177, 0.6063, 0.6314], ["H", "4e", 0.3353, 0.6155, 0.8289], ["H", "4e", 0.3622, 0.1682, 0.5988], ["H", "4e", 0.2923, 0.1154, 0.8299], ["H", "4e", 0.3562, 0.7404, 0.814], ["H", "4e", 0.357, 0.2165, 0.3275], ["H", "4e", 0.4136, 0.6202, 0.1625], ["H", "4e", 0.5154, 0.6094, 0.5616], ["B", "4e", 0.0178, 0.5382, 0.7543], ["B", "4e", 0.1711, 0.607, 0.4222], ["B", "4e", 0.215, 0.5684, 0.2093], ["O", "4e", -0.0062, 0.6517, 0.7037], ["O", "4e", 0.0256, 0.5291, 0.3686], ["O", "4e", 0.1002, 0.017, 0.6743], ["O", "4e", 0.091, 0.709, 0.445], ["O", "4e", 0.2, 0.5175, 0.8498], ["O", "4e", 0.2363, 0.1832, 0.5528], ["O", "4e", 0.2564, 0.6273, 0.3263], ["O", "4e", 0.2935, 0.5918, 0.1194], ["O", "4e", 0.3044, 0.5621, 0.5514], ["O", "4e", 0.3561, 0.1474, 0.2806], ["O", "4e", 0.3717, 0.1468, 0.9161], ["O", "4e", 0.4065, 0.6698, 0.8049]], "relaxed_in": "MS2", "starting_structure": "one from the Crystallography Open Database (Clark, Acta Crystallographica, 1959, doi:10.1107/S0365110X59000457), to which we added H by geometry"}, "notes_on_the_results": {"notes": ["Elastic constants in GPa (atoms relaxed under strains of about 1%, x along a and y in the plane of a and b): C₁₁ = 54.7, C₁₂ = 16.4, C₁₃ = 17.3, C₂₂ = 50.2, C₂₃ = 16.7, C₃₃ = 49.0, C₄₄ = 18.8, C₅₅ = 11.5, C₆₆ = 14.3, C₁₅ = 0.8, C₂₅ = −1.6, C₃₅ = −7.3, C₄₆ = −2.6.", "A polycrystal, by Hill's mean: bulk modulus 27.9 GPa, shear modulus 15.1 GPa, Young's modulus 38.4 GPa, Poisson's ratio 0.27."]}, "run_times": {"this_calculation": ["The learned potential PET-OMat, finite-difference Hessian to precondition DFT's relaxation, 9 runs (116 atoms): 61 s to 2.5 min each on 4 vCPUs (AMD EPYC), summing to 17 min.", "VASP, MS2 relaxation in a fixed cell for the elastic constants, 9 runs (116 atoms, 20 k-points): from 44 min (5 steps) to 5.0 h (25 steps) on 32 vCPUs, summing to 23 h.", "Together these used 753 vCPU-hours."]}}